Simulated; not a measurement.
{"formula": "P4O6S4", "space_group": "I-4c2", "property": "electric field gradients and quadrupole couplings", "method": {"name": "r²SCAN+rVV10", "program": "dft", "known_error": "In our tests on 74 crystals, 83 quadrupole couplings of various elements lay typically 10% from the measured ones, and within 25% four times in five, though small ones can be far off."}, "notes": ["The gradients are for atoms at rest. Vzz is the tensor's principal value of largest size. A coupling is the size of eQVzz/h, for the isotope's tabulated quadrupole moment Q (Stone, IAEA, INDC(NDS)-0833, 2021). A site's number counts its element's sites in the structure's order.", "The remaining notes are on the crystal's structure and ground state.", "In a crystal of molecules, the gap in r²SCAN+rVV10 was typically 35 to 45% narrower than by G₀W₀ in our tests."], "structure": {"cell": {"a": 8.863, "c": 13.517}, "sites": [["P", "16i", 0.0498, 0.1535, 0.0749], ["O", "8f", 0, 0, 0.1312], ["O", "16i", 0.089, 0.1779, 0.499], ["S", "16i", 0.1015, 0.318, 0.1543]], "relaxed_in": "r²SCAN+rVV10", "starting_structure": "a measured one from the Crystallography Open Database"}, "values": {"sites": {"P": {"Vzz_1e21_V_per_m2": -8.69, "asymmetry": 0.03}, "O1": {"Vzz_1e21_V_per_m2": 13.3, "asymmetry": 0.51, "Vzz_axis": "at right angles to c", "isotope": "17O", "quadrupole_coupling_size_MHz": 8.22, "highest_NQR_line_MHz": 2.36}, "O2": {"Vzz_1e21_V_per_m2": 13.4, "asymmetry": 0.5, "Vzz_axis": "at 27° to its shortest bond (to P)", "isotope": "17O", "quadrupole_coupling_size_MHz": 8.3, "highest_NQR_line_MHz": 2.38}, "S": {"Vzz_1e21_V_per_m2": 17.9, "asymmetry": 0.04, "isotope": "33S", "quadrupole_coupling_size_MHz": 30.1, "highest_NQR_line_MHz": 15.0}}}, "ground_state": {"method": "r²SCAN+rVV10", "program": "dft", "energy_above_hull_meV_per_atom": 29, "magnetic_order": "none"}, "notes_on_the_results": {"notes": ["By Löwdin's projections, O1's p orbital along the axis of Vzz holds 1.45 electrons, and the two across it 1.79 each on average; O2's p orbital along the axis of Vzz holds 1.45 electrons, and the two across it 1.79 each on average. These counts move charge from anions to cations, so they compare only between sites with like neighbours, and to about 0.03 electron. In our tests such counts followed large changes of a gradient, but not always those of about 10%.", "The remaining notes are on the crystal's structure and ground state.", "Its volume ends 6% smaller than in the measured structure from which it began. The calculation leaves out thermal and zero-point expansion."]}, "run_times": {"this_property": ["r²SCAN+rVV10 single point with electric field gradients (28 atoms, 75 k-points): 20 s on 16 vCPUs (AMD EPYC).", "r²SCAN+rVV10 single point (28 atoms, 75 k-points): 36 s on 16 vCPUs (AMD EPYC).", "Together these used 15 vCPU-minutes."]}}